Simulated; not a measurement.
{"formula": "Sc3Mg4Au4", "space_group": "Immm", "property": "orbital make-up of the electronic states", "method": {"name": "r²SCAN, with Löwdin's projections of the states", "program": "our DFT code", "known_error": "In our tests on 61 crystals, our DFT code and VASP agreed within 0.05 eV on a centre and 1 point on a share nine times in ten, but another choice of orbitals often changes a share by 10 to 60% of itself, and typically moves a centre by 0.1 eV, or by 0.3 for an early metal's d and 0.7 for a metal's p."}, "notes": ["Our DFT code projects the states on free atoms' orbitals, made orthogonal by Löwdin's method, and our own script averages over energy, so counts and shares are approximate.", "A shell's centre is the mean energy of the middle 80% of its filled states, over all its element's atoms, and its marks are the means around their 10% and 90% points. Its count includes its share of the bonds, so a formally empty shell has one too.", "Energies are from the Fermi level, and states are counted down to −12 eV, or −17 for Sc 3d. A shell may have gaps between its marks, so its centre is a mean and needn't be a level. Weight in a distant band can pull a mark far out, and the centre too.", "Densities of states are of both spins, and are converged to about 5%, except beside narrow peaks and in dips. Those at the Fermi level are averaged over about 0.1 eV, so beside a steep edge they take in its tail.", "The d shell of Sc is wide enough to take in part of the neighbours' states, so its weight in the filled states and at the Fermi level can be too high.", "These states are calculated without spin–orbit coupling, which would split Au 5d."], "caution": "Some of these results are doubtful; see the notes after them.", "structure": {"cell": {"a": 3.461, "b": 8.064, "c": 15.974}, "sites": [["Sc", "2a", 0, 0, 0], ["Sc", "4j", 0.5, 0, 0.3984], ["Mg", "8l", 0, 0.3128, 0.3339], ["Au", "4h", 0, 0.2064, 0.5], ["Au", "4i", 0, 0, 0.2584]], "relaxed_in": "r²SCAN", "starting_structure": "a calculated one from the Alexandria database"}, "values": {"filled_shells": {"Sc 3d": {"electrons_per_atom": 1.9, "centre_eV": -1.98, "lower_mark_eV": -5.6, "upper_mark_eV": -0.2}, "Au 5d": {"electrons_per_atom": 9.7, "centre_eV": -5.27, "lower_mark_eV": -5.8, "upper_mark_eV": -4.6}}, "states_at_the_fermi_level_per_eV_per_atom": 0.51, "mean_states_per_eV_per_atom_in_ranges_from_the_fermi_level": {"−1.5 to 0 eV": 0.46, "−0.3 to 0 eV": 0.6, "0 to 0.3 eV": 0.5, "0 to 1.5 eV": 0.72}, "shares_at_the_fermi_level_percent": {"Sc 3d": 49, "Au 5d": 4, "the rest": 47}, "states_at_the_fermi_level_per_eV_per_atom_of_its_element": {"Sc 3d": 0.92, "Au 5d": 0.053}}, "ground_state": {"method": "r²SCAN", "program": "our DFT code", "energy_above_hull_meV_per_atom": 53, "magnetic_order": "none"}, "notes_on_the_results": {"notes": ["Within 1.5 eV of the Fermi level the density of states, per eV and atom and averaged over about 0.1 eV, is highest (1.02) at +1.40 eV. Within 1.5 eV of the Fermi level it is lowest (0.30) at −1.45 eV.", "The rest of the states lies in shells that aren't named, such as most elements' outer s, or in no orbital, as between the atoms. At the Fermi level it is so large that the named shells are a poor description. Most metals' empty p shells aren't projected on, so their neighbours' counts and shares take in part of that weight."]}, "run_times": {"this_property": ["Our DFT code, r²SCAN single point with density of states (11 atoms, 11×11×11 k-mesh, 19×19×19 k-mesh for the density of states): 1.7 min on 16 vCPUs (AMD EPYC)."]}}